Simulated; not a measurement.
{"formula": "AuInTe2", "space_group": "P-1", "property": "spin–orbit splittings at the band edges", "method": {"name": "r²SCAN with spin–orbit coupling", "program": "dft", "known_error": "In our tests on 11 semiconductors with no atom heavier than tellurium, r²SCAN's split-off energies were typically 5% under the measured ones (in Carrier and Wei, arXiv:cond-mat/0403409), while its gaps are usually too narrow, and its spin splittings have had only one test against measurement (Sakano et al., arXiv:1205.3005)."}, "notes": ["The bands, and so the gap, were made self-consistent with spin–orbit coupling, with no atom moved.", "The crystal has an inversion, which with time reversal keeps every level twofold, so no band's spins are split.", "Coordinates of k are in the reciprocal axes of the conventional cell.", "The remaining notes are on the crystal's structure and ground state.", "Without spin–orbit coupling, a narrow gap in r²SCAN+rVV10 of a compound of Sb, Te, Hg or Tl can be too wide as well as too narrow."], "caution": "The crystal's structure or ground state is in some doubt; see the notes after the results.", "structure": {"cell": {"a": 4.494, "b": 6.883, "c": 8.62, "alpha": 88.85, "beta": 106.81, "gamma": 94.26}, "sites": [["Au", "2i", 0.2211, 0.4512, 0.2214], ["In", "2i", 0.4376, 0.1717, 0.8042], ["Te", "2i", 0.1592, 0.756, 0.3915], ["Te", "2i", 0.3716, 0.7519, 0.8589]], "relaxed_in": "r²SCAN+rVV10", "starting_structure": "a calculated one from the Alexandria database"}, "values": {"r²SCAN_gap_without_the_coupling_eV": 0.45, "r²SCAN_gap_with_the_coupling_eV": 0.4, "valence_top_at": "near k = (0.03, −0.08, 0.16)", "conduction_bottom_at": "zone-boundary point k = (0, 0.5, 0)", "valence_spin_splitting_meV": 0, "valence_spin_splitting_coefficient_α_eV_Å": 0, "conduction_spin_splitting_meV": 0, "conduction_spin_splitting_coefficient_α_eV_Å": 0}, "ground_state": {"method": "r²SCAN+rVV10", "program": "dft", "energy_above_hull_meV_per_atom": 44, "magnetic_order": "none"}, "notes_on_the_results": {"notes": ["Without the coupling, neither edge is a threefold level that lies clear of the other bands, so no split-off energy is given.", "The remaining notes are on the crystal's structure and ground state.", "Another structure of this formula, one from OQMD in space group I-42m, lies 36 meV per atom below the crystal."]}, "run_times": {"this_property": ["r²SCAN single point (8 atoms, 40 k-points): 16 s on 4 vCPUs (Intel Xeon).", "r²SCAN single point (8 atoms, 162 k-points): 10 s on 16 vCPUs (Intel Xeon).", "r²SCAN single point with band energies, 2 runs (8 atoms, 108 k-points): 15 s (bands at 275 k-points) and 19 s (bands at 60 k-points) on 16 vCPUs (Intel Xeon).", "r²SCAN single point with band energies (8 atoms, 108 k-points, bands at 30 k-points): 41 s on 4 vCPUs (Intel Xeon).", "r²SCAN+SOC single point with band energies (8 atoms, 72 k-points, with a search for the band edges over many further k-points): 50 s on 16 vCPUs (Intel Xeon).", "Together these used 29 vCPU-minutes."]}}